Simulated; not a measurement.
{"formula": "CaBi6V4O20", "space_group": "P-1", "property": "quasiparticle band gap", "method": {"name": "G₀W₀ from r²SCAN with the DFT code's correction for the incomplete basis, without phonons or spin–orbit coupling, but for the values that name the coupling", "program": "The DFT code, with the basis correction from", "known_error": "In our tests on 28 compounds of Ti, V or Cr, G₀W₀ from r²SCAN with the basis correction and the self-energy's diagonal alone missed 9 measured band gaps by 0.3 eV on average (by 6% in the median) and by 0.9 at worst, and was too wide in 7 and too narrow in 2. It lay from 0.27 eV below to 2.61 eV above the 19 measured optical gaps, which excitons can lower, and differed from them by 32% in the median. Spin–orbit coupling was included in 24 of those tests."}, "notes": ["For the gap with spin–orbit coupling, each band edge is moved as the coupling moves it in r²SCAN.", "Excitons absorb light below this gap: by some tens of meV in a covalent semiconductor, by up to several tenths of an eV in an oxide, and by 1 to 4 eV where molecular ions or separate groups, such as NO₂⁻ or VO₄³⁻, hold them.", "Coordinates of k are in the reciprocal axes of the conventional cell."], "caution": "The crystal's structure or ground state is in some doubt; see the notes after the results.", "structure": {"cell": {"a": 7.069, "b": 7.882, "c": 9.441, "alpha": 106.35, "beta": 94.35, "gamma": 112.91}, "sites": [["Ca", "1a", 0, 0, 0], ["Bi", "2i", 0.1975, 0.7113, 0.6714], ["Bi", "2i", 0.3491, 0.1334, 0.5214], ["Bi", "2i", 0.4205, 0.7896, 0.0699], ["V", "2i", 0.0553, 0.2704, 0.7635], ["V", "2i", 0.3363, 0.3845, 0.2543], ["O", "2i", 0.0611, 0.8052, 0.4214], ["O", "2i", 0.0961, 0.2243, 0.2652], ["O", "2i", 0.1181, 0.8355, 0.1341], ["O", "2i", 0.1653, 0.5232, 0.8351], ["O", "2i", 0.2462, 0.1882, 0.7595], ["O", "2i", 0.3366, 0.9094, 0.8939], ["O", "2i", 0.3449, 0.2925, 0.0697], ["O", "2i", 0.3565, 0.6188, 0.3082], ["O", "2i", 0.4488, 0.9651, 0.6286], ["O", "2i", 0.4675, 0.6226, 0.6332]], "relaxed_in": "r²SCAN", "starting_structure": "a calculated one from the Materials Cloud three-dimensional crystals database, as copied in the data set Massive Atomic Diversity"}, "values": {"band_gap_eV": 4.29, "gap_type": "indirect", "valence_top_at": "zone-boundary point k = (0, 0.5, 0)", "conduction_bottom_at": "near k = (0.14, 0.07, −0.48)", "least_direct_gap_eV": 4.37, "least_direct_gap_at": "near k = (0.23, 0.09, −0.35)", "numerical_error_eV": 0.25, "quasiparticle_weight_at_valence_top": 0.76, "quasiparticle_weight_at_conduction_bottom": 0.74, "gap_between_the_same_states_in_r²SCAN_eV": 3.1, "gap_between_the_same_states_with_bare_exchange_eV": 13.3, "band_gap_with_spin_orbit_eV": 4.13, "conduction_bottom_with_spin_orbit_at": "near k = (0.08, 0.17, −0.58)", "least_direct_gap_with_spin_orbit_eV": 4.21}, "ground_state": {"method": "r²SCAN", "program": "dft", "energy_above_hull_meV_per_atom": 0, "band_gap_eV": 3.1, "band_gap_with_spin_orbit_eV": 2.94, "magnetic_order": "none"}, "notes_on_the_results": {"notes": ["On 12 k-points, with the screening and the empty bands cut off at 100 eV, G₀W₀'s gap is an unconverged 4.52 eV between the final edge states. Extrapolating the mesh, from 4 and 12 points, changes that by −0.02 eV. The DFT code's own correction for the incomplete basis, taken from two further runs on that finer mesh, one without it and one with it and with the program's own choice of bands and screening cutoff, changes it by −0.21 eV. An edge lies between the mesh's points, where the correction is interpolated. The numerical error is about ±0.25 eV, mostly from the basis. The basis's share of that error isn't measured for this crystal, but is taken as 40% of the correction, and at least 0.25 eV.", "The compact d levels of V converge very slowly with the basis in GW, so where they form a band edge, the gap rests on the DFT code's correction for that basis, and may be off by a few tenths of an eV. Its accuracy isn't established for V, where the error may be larger.", "As is usual, this G₀W₀ takes only the self-energy's diagonal, and linearises the quasiparticle equation. The weights Z are from the runs without the basis correction.", "The DFT code gives the quasiparticle levels and their correction for the basis, and our own scripts extrapolate them in k-points and interpolate them onto a denser mesh of k-points.", "The remaining notes are on the crystal's structure and ground state.", "The ground state's band edges weren't searched for again with spin–orbit coupling, so its gap with that may be too wide."]}, "run_times": {"this_property": ["G₀W₀@r²SCAN quasiparticle energies with their ground state (31 atoms, 4 k-points, 1,168 bands, 100 eV screening cutoff): 1.8 min on 4 vCPUs (Intel Xeon).", "G₀W₀@r²SCAN quasiparticle energies with their ground state (31 atoms, 12 k-points, 1,168 bands, 100 eV screening cutoff): 56 s on 60 vCPUs (Intel Xeon).", "r²SCAN single point with band energies, 2 runs (31 atoms, 24 k-points): 15 s (bands at 6 k-points) and 17 s (bands at 3 k-points) on 16 vCPUs (Intel Xeon).", "G₀W₀@r²SCAN quasiparticle energies without the basis correction, with their ground state (31 atoms, 12 k-points, 1,168 bands, 100 eV screening cutoff): 3.1 min on 4 vCPUs (Intel Xeon).", "G₀W₀@r²SCAN quasiparticle energies with the basis correction, with their ground state (31 atoms, 12 k-points, 757 bands, 101 eV screening cutoff): 3.2 min on 4 vCPUs (Intel Xeon).", "r²SCAN+SOC single point with band energies (31 atoms, 24 k-points, with a search for the band edges over many further k-points): 67 s on 16 vCPUs (Intel Xeon).", "Together these used 1.9 vCPU-hours."]}}